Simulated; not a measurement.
{"formula": "Ca2LaSbO6", "space_group": "P2_1/c", "property": "Seebeck coefficient against doping and temperature", "of": {"carriers": "holes"}, "method": {"name": "Boltzmann equation at a constant relaxation time, on r²SCAN's bands with spin–orbit coupling", "program": "The DFT code and BoltzTraP2 26.3.1", "known_error": "In our only tests with gaps over 1 eV in r²SCAN, on three oxides and TiCoSb, whose gaps reach 2.2 eV, it fell short of all 14 measured coefficients, typically by a third. Our checks add no k-points between the lines that a note describes, so a value can occasionally be off by several times what they show, above all where many bands cross near an edge, as in a supercell."}, "notes": ["Each mass is that of one parabolic band with as many holes and the same conductivity or Seebeck coefficient.", "The values without an axis are for grains of all orientations side by side. In so low a symmetry the axes are the conductivity's principal ones, which are found anew at each doping and temperature.", "While one sign of carrier conducts, the coefficient depends on how the relaxation time changes with energy, and not on its length. The second set of values has scattering in proportion to the density of states, which in doped crystals missed measurements by more, nearly always falling short, and sometimes had the wrong sign.", "Doping only moves the Fermi level in the static crystal's bands, which is crude at 10²¹ per cm³. Phonon drag and polarons are left out, and whether the crystal can be so doped or so heated isn't calculated.", "The remaining notes are on the crystal's structure and ground state.", "A real form can lie above another if it is made at high pressure or temperature. DFT can also misrank two forms, as r²SCAN puts rutile above anatase, and hcp Co above bcc.", "The gap in r²SCAN is typically 20 to 30% too narrow, by our tests."], "caution": "Some of these results are doubtful; see the notes after them.", "structure": {"cell": {"a": 5.67, "b": 5.984, "c": 10.044, "beta": 124.73}, "sites": [["Ca", "4e", 0.2497, 0.0488, 0.737], ["La", "2a", 0, 0, 0], ["Sb", "2d", 0.5, 0, 0.5], ["O", "4e", 0.1551, 0.0756, 0.278], ["O", "4e", 0.2553, 0.6708, 0.046], ["O", "4e", 0.4191, 0.2249, 0.0838]], "relaxed_in": "r²SCAN", "starting_structure": "a calculated one from the Materials Project"}, "values": {"net_doping_per_cm3": [1e+18, 1e+19, 1e+20, 1e+21], "seebeck_coefficient_microvolt_per_K": {"300 K": [646, 448, 262, 118], "600 K": [764, 566, 370, 186], "900 K": [815, 616, 418, 225]}, "seebeck_coefficient_with_scattering_by_density_of_states_microvolt_per_K": {"300 K": [547, 350, 162, 41], "600 K": [672, 474, 279, 113], "900 K": [746, 548, 351, 170]}, "seebeck_coefficient_by_axis_microvolt_per_K": {"best conducting": {"300 K": [651, 454, 267, 118], "600 K": [762, 564, 368, 182], "900 K": [804, 606, 408, 213]}, "second": {"300 K": [628, 431, 245, 124], "600 K": [778, 580, 384, 204], "900 K": [840, 642, 445, 254]}, "third": {"300 K": [642, 446, 261, 107], "600 K": [756, 558, 363, 185], "900 K": [825, 627, 429, 241]}}, "conductivity_over_relaxation_time_1e18_per_ohm_m_s": {"300 K": [0.011, 0.11, 1.1, 8.6], "600 K": [0.0078, 0.078, 0.77, 6.8], "900 K": [0.0061, 0.061, 0.6, 5.6]}, "conductivity_over_relaxation_time_by_axis_1e18_per_ohm_m_s": {"best conducting": {"300 K": [0.022, 0.22, 2.1, 17], "600 K": [0.016, 0.16, 1.5, 14], "900 K": [0.012, 0.12, 1.2, 11]}, "second": {"300 K": [0.0062, 0.062, 0.58, 4.2], "600 K": [0.004, 0.04, 0.4, 3.6], "900 K": [0.0035, 0.035, 0.34, 3.3]}, "third": {"300 K": [0.0056, 0.056, 0.53, 4.1], "600 K": [0.0038, 0.038, 0.37, 3.2], "900 K": [0.003, 0.03, 0.29, 2.7]}}, "fermi_level_below_the_valence_band_top_eV": {"300 K": [-0.12, -0.06, 0.0, 0.09], "600 K": [-0.33, -0.21, -0.09, 0.05], "900 K": [-0.55, -0.37, -0.19, 0.0]}, "conductivity_mass_in_electron_masses": {"300 K": [2.5, 2.5, 2.6, 3.3], "600 K": [3.6, 3.6, 3.7, 4.2], "900 K": [4.6, 4.6, 4.7, 5.1]}, "seebeck_mass_in_electron_masses": {"300 K": [3.2, 3.3, 3.5, 4.4], "600 K": [4.1, 4.1, 4.1, 4.3], "900 K": [4.0, 4.0, 4.0, 4.0]}, "highest_power_factor_over_relaxation_time_1e10_W_per_m_K2_s": {"300 K": 12, "600 K": 24, "900 K": 28}, "doping_at_that_power_factor_per_cm3": {"300 K": 8e+20, "600 K": 1e+21, "900 K": 1e+21}, "seebeck_coefficient_at_that_power_factor_microvolt_per_K": {"300 K": 132, "600 K": 186, "900 K": 225}, "gap_of_these_bands_eV": 4.29}, "ground_state": {"method": "r²SCAN", "program": "dft", "energy_above_hull_meV_per_atom": 64, "magnetic_order": "none"}, "notes_on_the_results": {"notes": ["The bands have a gap of 4.29 eV, against a gap of 4.29 eV without spin–orbit coupling. r²SCAN puts empty f bands too low and filled ones too high, so these results would be unreliable if the narrow f bands of La lay near a band edge, which this calculation doesn't tell.", "Within 0.3 eV of their top, the valence bands have maxima at the zone-boundary point k = (0.5, 0, −1) (one valley), at the zone-boundary point k = (0, 0.5, 0.5) (one valley, 0.12 eV lower) and at the zone-boundary point k = (0.5, 0, −1) (one valley, 0.18 eV lower). Here k is in the reciprocal axes of the conventional cell. Valleys with a barrier of under 15 meV between them count as one. Where two bands cross, the interpolation can make the crossing look like a valley.", "The sums count the calculated bands' states within 1.2 eV of the band edges, with BoltzTraP2's limit on the Fermi function's argument (fd._FD_XMAX) set to 60. For the second set, our script finds the mean squared velocity at each energy in bins of 0.005 meV, on up to eight randomly shifted k-meshes.", "BoltzTraP2 interpolated the bands from 1,076 k-points that symmetry leaves distinct, and misses further points near the edges by about 1 meV. The crystal's lattice planes lie up to 8.3 Å apart, so each k-point near a band edge was put on a line of 16 across the zone, at right angles to those planes. As a check, the sums were repeated with lines of half as many, and with a Fourier series that is smoother from one line to the next, each time with other random shifts. That changes the given tables of Seebeck coefficients and conductivities by 1% or less, with a coefficient's size taken as at least 86 μV/K and at most 500.", "The highest power factor is sought among the dopings of 10¹⁷ to 10²¹ per cm³ that give the coefficient the carriers' own sign, and leave the Fermi level within 0.5 eV of the gap. At 600 and 900 K it is still rising at one of those limits.", "The remaining notes are on the crystal's structure and ground state.", "The crystal lies 64 meV per atom above another structure of this formula, one from the Materials Project in space group Pc."]}, "run_times": {"this_property": ["r²SCAN+SOC single point with band energies, 6 runs (20 atoms, 36 k-points): from 40 s (bands at 45 k-points) to 4.2 min (bands at 227 k-points) on 16 vCPUs, summing to 17 min.", "BoltzTraP2, band interpolation and Boltzmann transport, 3 runs (20 atoms, 17 bands): from 30 s (548 irreducible k-points) to 35 s (1,076 irreducible k-points) on 4 vCPUs (AMD EPYC), summing to 96 s.", "BoltzTraP2, band interpolation and search for valleys (20 atoms, 17 bands, 172 irreducible k-points): 3 s on 4 vCPUs (AMD EPYC).", "Together these used 4.7 vCPU-hours."]}}